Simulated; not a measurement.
{"formula": "TiZn4", "space_group": "Imma", "property": "optical response and colour of a metal", "method": {"name": "r²SCAN", "program": "dft", "known_error": "In our tests on 21 metals, its reflectance near 633 nm missed the measured one by 4 percentage points in the median, but by 19 to 28 in copper, TiN and AuAl₂, and in an earlier test by 38 in VN."}, "notes": ["The spectrum is that of independent particles, without local fields or spin–orbit coupling. The free electrons' damping isn't calculated, but taken as 0.1 eV. The transitions between bands are smeared by 0.1 eV, and their lifetimes, which would smooth peaks and dips, are left out.", "A reflectance is a flat surface's at normal incidence, and the colour is that of its mirror reflection in daylight. They and ε are means over polarisations. The film is free-standing and has that mean ε, and the sunlight is AM1.5G. The sphere is far smaller than the wavelength, and a value for a range is a mean over photon energy.", "The lowest plasmon is taken as the first energy at which ε₁ rises through zero with an ε₂ under 2, or under 5 if that zero is sharp. The strongest peak of energy loss can lie far higher. Over 8 eV ε₁ often grazes zero, so the plasmon can be many eV wide, and another zero could have counted. Its energy hasn't been tested against measurement."], "values": {"unscreened_plasma_energy_of_free_electrons_eV": 3.76, "least_unscreened_plasma_energy_over_polarisations_eV": 3.51, "polarisation_of_plasmon_and_onset": "along b", "lowest_plasmon_eV": 14.02, "interband_onset_eV": null, "reflectance_percent": {"450 nm": 42, "550 nm": 48, "633 nm": 53, "650 nm": 53}, "permittivity_at_633_nm": {"ε1": -0.58, "ε2": 18}, "interband_ε2": {"0.5 eV": 48, "0.75 eV": 40, "1 eV": 31, "1.25 eV": 26, "1.5 eV": 24, "2 eV": 17, "3 eV": 12, "5 eV": 13}, "plasmonic_quality_−ε1/ε2_at_633_nm": 0.03, "colour_CIELAB": {"L*": 75, "a*": 1, "b*": 7, "C*": 7}, "sunlight_absorbed_by_an_opaque_piece_percent": 46, "daylight_through_a_10_nm_film_percent": 30, "width_of_hyperbolic_range_eV": 0.0, "absorption_of_a_small_sphere_in_water_um2_per_um3": {"400 to 700 nm": 15, "700 to 1350 nm": 5.6}, "mean_interband_ε2_from_800_to_2500_nm": 33}, "structure": {"cell": {"a": 4.122, "b": 5.55, "c": 12.741}, "sites": [["Ti", "4e", 0, 0.25, 0.3932], ["Zn", "4a", 0, 0, 0], ["Zn", "4e", 0, 0.25, 0.61], ["Zn", "8h", 0, 0.0062, 0.1986]], "relaxed_in": "r²SCAN", "starting_structure": "a calculated one from the Alexandria database"}, "ground_state": {"method": "r²SCAN", "program": "dft", "energy_above_hull_meV_per_atom": 21, "magnetic_order": "none"}, "notes_on_the_results": {"notes": ["The free electrons' plasma energy is 3.76 eV (3.5 along a, 4.2 along b and 3.6 along c). The plasmon is given for light polarised along b, where the crystal conducts best. That polarisation's ε₁ first rises through zero at 1.30 eV, but with an ε₂ of 32 that is too damped to count as a plasmon. The lowest zero that is sharp, or has little loss, is the plasmon at 14.02 eV.", "Up to 8 eV, the mean ε₂ of the transitions between bands has a local peak of 26 at 4.1 eV. For light polarised along b, the ε₂ of the transitions between bands is already over 1 at 0.3 eV, the lowest energy that is looked at, so no onset is given. A clear window, in which it stays under 1 just above the plasmon, is looked for only where the plasmon lies under 5 eV.", "At 633 nm, by axis, ε is 3.0 + 17i along a, −6.1 + 20i along b and 1.3 + 16i along c. Depending on the polarisation, it reflects 49% along a, 60% along b and 49% along c, a contrast of 12 points by the unrounded values.", "Between 0.5 and 5 eV, a small sphere of it in water absorbs with its most prominent peak at 2.92 eV, where its cross-section for each volume is 19 μm² per μm³ and ε is 2.2 + 9.0i for the polarisation that absorbs most. By 5 eV that cross-section has risen further, to 34. The sphere's plasmon needs ε₁ near −3.5 and a small ε₂.", "From 0.90 eV to 2.58 eV, ε₁ is negative for one polarisation and positive for another, and that is the widest of several such stretches. But to count as hyperbolic it has to be larger in size than ε₂ in both, and no such range is 0.05 eV wide. Within that stretch it comes nearest at 2.20 eV, where ε is 4.8 + 15i along a, −4.6 + 14i along b and 3.4 + 15i along c."]}, "run_times": {"this_property": ["r²SCAN single point with independent-particle optics (10 atoms, 480 k-points, 240-point k-mesh for the optics, 117 bands, k·p interpolation between the k-points): 1.7 min on 4 vCPUs (AMD EPYC)."]}}